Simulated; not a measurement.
{"formula": "Cs4CuSb2Cl12", "space_group": "C2/m", "property": "relaxed structure and formation energy", "method": {"name": "r²SCAN+rVV10", "program": "dft"}, "notes": ["The values with spin–orbit coupling rest on a further run, with no atom moved and the spins started along c. All the others leave it out.", "The hull is built from a list of measured and predicted phases of these elements, in the same method. Most of those were relaxed by a learned potential and then loosely by DFT, which in a few left the potential's cell as it was.", "In our tests the cohesive energies of 22 transition metals missed by 0.4 eV per atom on average, and a compound carries its elements' errors in proportion.", "A label such as Cs1 counts that element's sites, in the structure's order.", "The formation energy is relative to bcc Cs, fcc Cu, rhombohedral Sb and Cl₂ molecules.", "Our list of phases has no other structure of this formula, so none was compared.", "r²SCAN binds monovalent Cu in halides too weakly against divalent Cu and the metal, by 0.3 to 0.5 eV for each Cu atom in our tests against measurement. So it makes the real CuCl, CuBr and CuI unstable, and halides with less Cu too stable.", "Without a U, the gap in r²SCAN+rVV10 of a compound with moments on an open d shell can be several times too narrow.", "r²SCAN+rVV10 can choose the wrong magnetic order, or give one to a crystal that really has none."], "values": {"formation_energy_eV_per_atom": -1.666, "energy_above_hull_meV_per_atom": 0, "cohesive_energy_eV_per_atom": 3.17, "band_gap_eV": 0.47, "density_g_per_cm3": 3.72, "volume_Å3_per_atom": 29.71, "magnetic_order": "antiferromagnetic", "kind_of_order_is_decided_in_this_method": true, "net_moment_μB_per_formula_unit": 0.0, "formation_energy_with_spin_orbit_eV_per_atom": -1.662, "band_gap_with_spin_orbit_eV": 0.46, "dimensions_of_bonding": 3, "is_polar": false, "nearest_neighbours_Å": {"Cu–Cl": 2.32, "Sb–Cl": 2.47, "Cs–Cl": 3.57}, "neighbours": {"Cs1 and Cs2": "12 Cl at 3.57 to 3.75 Å [CsCl₁₂ cuboctahedron]", "Cu": "6 Cl (4 at 2.32 and 2 at 2.75 Å) [CuCl₆ octahedron, uneven bonds]", "Sb": "6 Cl at 2.47 to 2.84 Å [SbCl₆ octahedron, uneven bonds]", "Cl1": "1 Sb at 2.66 Å, 1 Cu at 2.75 Å (Sb–Cl–Cu 180°) and 4 Cs (1 at 3.57, 1 at 3.63 and 2 at 3.64 Å)", "Cl2 and Cl4": "1 Sb at 2.47 to 2.57 Å and 4 Cs at 3.61 to 3.75 Å", "Cl3": "1 Cu at 2.32 Å, 1 Sb at 2.84 Å (Cu–Cl–Sb 179°) and 4 Cs (1 at 3.69, 1 at 3.70 and 2 at 3.72 Å)"}, "lowest_mixture_of_other_formulas": [{"formula": "Cs3Sb2Cl9", "space_group": "Pnma", "share_of_atoms": 0.737, "formation_energy_eV_per_atom": -1.717, "structure_is_from": "the Materials Project"}, {"formula": "CsCuCl3", "space_group": "P6_122", "share_of_atoms": 0.263, "formation_energy_eV_per_atom": -1.479, "structure_is_from": "the Materials Project"}], "energy_above_that_mixture_meV_per_atom": -12}, "measured": ["Measured: band gap 1.0 eV (monoclinic layered vacancy-ordered perovskite, UV-Vis spectroscopy).", "Measured: band gap 1.0 eV (2D triple-layered perovskite, direct)."], "structure": {"cell": {"a": 12.934, "b": 7.278, "c": 12.915, "beta": 111.75}, "sites": [["Cs", "4i", 0.1232, 0, 0.3727], ["Cs", "4i", 0.3744, 0, 0.1229], ["Cu", "2a", 0, 0, 0], ["Sb", "4i", 0.2507, 0, 0.7448], ["Cl", "4i", 0.1267, 0, 0.8695], ["Cl", "4i", 0.3701, 0, 0.6241], ["Cl", "8j", 0.1128, 0.2255, 0.113], ["Cl", "8j", 0.1302, 0.2422, 0.6274]], "relaxed_in": "r²SCAN+rVV10", "before_relaxation": {"source": "a calculated one from the Materials Project", "space_group": "C2/m", "cell": {"a": 13.579, "b": 7.424, "c": 13.559, "beta": 113.75}, "sites": [["Cs", "4i", 0.124, 0, 0.3726], ["Cs", "4i", 0.374, 0, 0.1226], ["Cu", "2a", 0, 0, 0], ["Sb", "4i", 0.2541, 0, 0.7509], ["Cl", "4i", 0.1338, 0, 0.8643], ["Cl", "4i", 0.3664, 0, 0.6339], ["Cl", "8j", 0.1108, 0.2231, 0.111], ["Cl", "8j", 0.1359, 0.2372, 0.6332]]}}, "notes_on_the_results": {"notes": ["DFT reaches this structure both by itself and after a learned potential has taken the relaxation's first steps. No distortion of lower symmetry was looked for, except any that an order of spins or orbitals brings, so the crystal may be unstable against one.", "Through its 6 Cl, Cu shares corners with 6 Sb. Through its 6 Cl, Sb shares corners with 3 Cu. That count leaves out Cs.", "Whether the band gap is direct is left open, since the calculated cell, of 38 atoms, is nearly 4 copies of a smaller one, whose bands it folds together."], "on_the_method": {"known_error": "On compounds with a large volume per atom in our tests, it missed measured formation enthalpies by 0.06 eV per atom and volumes by 1.7% on average. Its competing phases and elements may have used any of our builds. Put on one zero, their energies agreed within 0.13 meV per atom in nine of ten, but about one magnetic run in fifty ended in another state."}}, "run_times": {"relaxation_and_ground_state": ["r²SCAN+rVV10 single point, 11 runs: from 7 s (19 atoms, 15 k-points, spin-polarised) to 86 s (38 atoms, 36 k-points, spin-polarised) on 16 vCPUs, summing to 3.9 min.", "r²SCAN+rVV10 relaxation, 3 runs (spin-polarised, 6 steps): from 35 s (19 atoms, 64 k-points) to 51 s (38 atoms, 16 k-points) on 16 vCPUs, summing to 2.0 min.", "r²SCAN+rVV10 single point with band energies, 3 runs (38 atoms, spin-polarised): from 33 s (12 k-points, bands at 14 k-points) to 2.1 min (36 k-points, bands at 108 k-points) on 16 vCPUs, summing to 4.1 min.", "r²SCAN+rVV10+SOC single point with band energies (38 atoms, 12 k-points, bands at 14 k-points): 86 s on 16 vCPUs (AMD EPYC).", "Together these used 3.1 vCPU-hours."]}}